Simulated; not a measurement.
{"title": "Ligand's removal by a reducing agent's fragment, on bare Ta(110): first SiH₃Cl dissociates at its bond to Cl; and in this step the two parts join again and leave", "sort": "ligand's removal by a reducing agent's fragment", "process": "Steps of this sort occur in the reducing step of a metal's deposition. These molecules and this surface are one of many combinations that were calculated for comparison, and need not be a working process.", "equation": "Cl* + SiH₃* → SiH₃Cl", "notation": "A star marks what is bound to the surface.", "surface": "bare Ta(110), carrying the product of SiH₃Cl → SiH₃* + Cl*. Its Si atom is bonded to four Ta of the face's own", "molecules": ["SiH₃Cl, chlorosilane"], "series": [{"series": "on several surfaces: first SiH₃Cl dissociates at its bond to Cl; and in this step the two parts join again and leave", "what_changes": "the surface", "here": "bare Ta(110)"}, {"series": "on bare Ta(110): first a precursor of Si dissociates at its bond to Cl; and in this step the two parts join again and leave", "what_changes": "the rest of the precursor", "here": "SiH₃Cl"}], "method": {"slab": "The slab was cut from the bulk crystal, with 4 atomic layers. The lowest 2 are held at the bulk's places. The cell has r²SCAN+rVV10's own lattice constants. For this record DFT relaxed all but the 32 held atoms of the slab's 69 (Ta₆₄SiH₃Cl), in a periodic cell of 11.41 by 11.41 Å at 109° (1.23 nm²) that is 22.5 Å high.", "dft": "Plane-wave PAW DFT in our DFT code, with a cutoff of 510 eV (around which the plane waves fade out), a 3×3 mesh of k-points shifted from Γ by 0.5 and 0.5 of a step, Gaussian smearing of 0.2 eV and a dipole correction. Each gas is one molecule in a box, at the same cutoff. Structures were converged on r²SCAN+rVV10's own forces, to 0.03 eV/Å unless a doubt says otherwise, by our optimiser, in which a learned potential only chooses the next point. Each energy is then a single point with a search for lower electronic states, magnetic ones included. The values in rev-vdW-DF2 and RPBE are such single points on r²SCAN+rVV10's structures, and not those methods' own minima or saddles. RPBE has no dispersion term, so can put a state that dispersion binds, as it does a large adsorbed molecule, far too high.", "search": "Paths were searched with the potential PET-MAD (PET-MAD-S 1.6, learned from r²SCAN without spin), with D3(BJ) added. From 1 choice of reacting atoms it relaxed 160 poses with the bonds half made, tried to climb from 0 of them to saddles, and drove the bonds from 20 other starts, and found 4 paths, repeats included. A second learned potential made 64 further searches for saddles. One of the lowest paths was then tried in DFT. A lower path, or another reaction altogether, may exist.", "zero_point_terms": "They are harmonic, from the vibrations of 11 atoms at and around the reacting bonds, with all the others held. Each is for r²SCAN+rVV10's own states, and needn't suit a method whose value is between others.", "warnings": "The optimiser's points go through the program's interface for dynamics, which can warn of a trajectory's energy whenever the search jumps to an unrelated structure. A real change of electronic state at a given structure shows against its single point, and is then listed as a doubt."}, "known_errors": ["This sort of step hasn't been checked against measurements. Where 17 of our saddles' energies from the gas were set against experiments, mostly for small molecules on silicon and metals, r²SCAN+rVV10 was off by 0.38 eV on average (70% of their mean size), and too low in 16. On the same structures the error was 0.30 eV (55%) in rev-vdW-DF2, 0.28 eV (51%) in RPBE.", "In 97 random steps of this kind, searched with one potential, a second search with twice the tries found a path more than 0.1 eV lower, or one with no barrier, in 16, where barriers averaged 0.9 eV. Three slower ones hadn't ended, and neither search can find a mechanism that wasn't among its routes.", "On our structures, mostly of non-metals, VASP's single points repeated 133 of r²SCAN+rVV10's barriers to 0.008 eV on average (1% of their mean size), and 159 reaction energies to 0.012 eV (1%). A finer k-mesh moved such values by under 0.01 eV on average (under 1%), and by 0.17 eV at most.", "Energies are electronic ones, extrapolated to no smearing, with no zero-point, thermal or entropy terms and no spin–orbit coupling. They hold for this slab and coverage, and the slab's size wasn't varied for this case."], "doubts": ["Some of these results are doubtful; see the notes after them."], "reacting_bonds": {"site_and_mechanism": "from neighbouring sites", "bonds_to_form": ["Si65–Cl69"], "bonds_free_to_break_or_stay": ["Si65–Ta49", "Si65–Ta52", "Si65–Ta53", "Si65–Ta56", "Cl69–Ta49", "Cl69–Ta50", "Cl69–Ta61", "H67–Ta52", "H68–Ta53"]}, "outcome": "No saddle was found. The atoms were dragged into the product's bonding, and fell out of it when they were let go. So as far as it was followed, the step needs only the rise to the products apart. The rest of the way to the gas wasn't calculated.", "values": [{"quantity": "rise with no saddle", "definition": "The energy of the products apart less that of the surface before the step. r²SCAN+rVV10 found no saddle on the way. The other methods didn't test for one.", "eV": {"r²SCAN+rVV10": 4.18, "rev-vdW-DF2": 3.52, "RPBE": 2.73}, "agreement": "The slab's 2 methods with dispersion span 0.66 eV, or 16% of r²SCAN+rVV10's value.", "zero_point_term_to_add_eV": {"r²SCAN+rVV10": 0.08}}, {"quantity": "reaction energy", "definition": "The energy of the products apart less that of the surface before the step. It's negative where the step releases energy. The surface after was relaxed from this path's end, and may not be in its lowest form.", "eV": {"r²SCAN+rVV10": 4.18, "rev-vdW-DF2": 3.52, "RPBE": 2.73}, "agreement": "The slab's 2 methods with dispersion agree on the sign, and span 0.66 eV, or 16% of r²SCAN+rVV10's value. RPBE, without dispersion, has the same sign as r²SCAN+rVV10.", "zero_point_term_to_add_eV": {"r²SCAN+rVV10": 0.08}}], "notes": ["A separate search over sites and conformers found no product of this equation alone that lies more than 0.05 eV below this path's."], "states": {"about": "All of these are r²SCAN+rVV10's, unless a key names another method. An atom's number is its place in the cell, and a bonded neighbour is any atom within about 1.3 times the sum of the covalent radii, which at a saddle can be a mere contact. Energies count from the surface before the step, with any arriving gas far away. Stiff vibrations are the harmonic ones above 1300 cm⁻¹, of the atoms around the reacting bonds alone. Where a molecule has no bound empty level, its LUMO is a state of its box. A d band's centre is taken from 10 eV below the Fermi level to 5 eV above. The dipole is the whole cell's, and is positive where its positive end is on top.", "in_order": [{"state": "the surface before the step", "is": "a minimum", "energy_eV": 0.0, "lengths_Å": {"Si65–Cl69": 4.18, "Si65–Ta49": 2.9, "Si65–Ta52": 2.53, "Si65–Ta53": 2.53, "Si65–Ta56": 3.09, "Cl69–Ta49": 2.63, "Cl69–Ta50": 2.54, "Cl69–Ta61": 2.54, "H67–Ta52": 1.87, "H68–Ta53": 1.87}, "stiff_vibrations_per_cm": [1576, 1585, 2215], "bonded_neighbours_Å": {"Ta49": "Cl69 2.63, 10 Ta at 2.84 to 3.32, Si65 2.90", "Ta50": "Cl69 2.54, 10 Ta at 2.77 to 3.46", "Ta52": "H67 1.87, Si65 2.53, 10 Ta at 2.83 to 3.40", "Ta53": "H68 1.87, Si65 2.53, 10 Ta at 2.83 to 3.40", "Ta56": "10 Ta at 2.80 to 3.30, Si65 3.09", "Ta61": "Cl69 2.54, 10 Ta at 2.77 to 3.46", "Si65": "H66 1.48, H67 1.74, H68 1.74, Ta52 2.53, Ta53 2.53, Ta49 2.90, Ta56 3.09", "H67": "Si65 1.74, Ta52 1.87", "H68": "Si65 1.74, Ta53 1.87", "Cl69": "Ta61 2.54, Ta50 2.54, Ta49 2.63"}, "bader_charges_e": {"Ta49": 0.34, "Ta50": 0.07, "Ta52": 0.26, "Ta53": 0.26, "Ta56": 0.09, "Ta61": 0.07, "Si65": 0.84, "H67": -0.6, "H68": -0.6, "Cl69": -0.73}, "work_function_eV": 4.73, "d_band_centres_from_the_fermi_level_eV": {"Ta49": 0.65, "Ta50": 0.57, "Ta52": 0.32, "Ta53": 0.32, "Ta56": 0.65, "Ta61": 0.57}, "dipole_e_Å": 0.2}, {"state": "the path's start", "is": "a minimum", "energy_eV": 0.0, "lengths_Å": {"Si65–Cl69": 4.18, "Si65–Ta49": 2.9, "Si65–Ta52": 2.53, "Si65–Ta53": 2.53, "Si65–Ta56": 3.08, "Cl69–Ta49": 2.62, "Cl69–Ta50": 2.55, "Cl69–Ta61": 2.55, "H67–Ta52": 1.87, "H68–Ta53": 1.87}}, {"state": "the path's end", "is": "no minimum, but the point to which the atoms were dragged", "energy_eV": 3.87, "lengths_Å": {"Si65–Cl69": 2.06, "Si65–Ta49": 4.52, "Si65–Ta52": 4.35, "Si65–Ta53": 4.35, "Si65–Ta56": 4.79, "Cl69–Ta49": 3.98, "Cl69–Ta50": 4.92, "Cl69–Ta61": 4.92, "H67–Ta52": 3.36, "H68–Ta53": 3.36}}, {"state": "the surface after the step", "is": "a minimum", "bonded_neighbours_Å": {"Ta49": "10 Ta at 2.78 to 3.29", "Ta50": "10 Ta at 2.78 to 3.30", "Ta52": "10 Ta at 2.78 to 3.29", "Ta53": "10 Ta at 2.78 to 3.30", "Ta56": "10 Ta at 2.78 to 3.30", "Ta61": "10 Ta at 2.78 to 3.30"}, "bader_charges_e": {"Ta49": -0.13, "Ta50": -0.13, "Ta52": -0.13, "Ta53": -0.13, "Ta56": -0.13, "Ta61": -0.13}, "work_function_eV": 4.98, "dipole_e_Å": 0.04}, {"state": "the leaving gas", "is": "a molecule of SiH₃Cl", "lengths_Å": {"Si65–Cl69": 2.05}, "stiff_vibrations_per_cm": [2246, 2256, 2257], "bonded_neighbours_Å": {"Si65": "H66 1.48, H68 1.48, H67 1.48, Cl69 2.05", "H67": "Si65 1.48", "H68": "Si65 1.48", "Cl69": "Si65 2.05"}, "bader_charges_e": {"Si65": 2.84, "H67": -0.68, "H68": -0.68, "Cl69": -0.79}, "homo_lumo_gap_eV": {"r²SCAN+rVV10": 7.31}}]}, "structures": {"about": "Positions in Å of the reacting groups and the atoms that hold them, with the vacuum along +z. The slab is periodic in its plane, so two bonded atoms may be printed a cell apart. The minima and saddles are r²SCAN+rVV10's.", "the path's start": "Ta49 3.87 5.34 12.99; Ta50 2.89 8.14 12.94; Ta52 4.74 2.63 12.98; Ta53 6.70 5.41 12.98; Ta56 7.64 2.67 12.91; Ta61 0.89 5.32 12.94; Si65 5.68 4.05 14.85; H66 5.69 4.05 16.33; H67 4.79 2.55 14.84; H68 6.85 5.35 14.84; Cl69 2.27 6.46 14.75", "the surface after the step": "Ta49 3.80 5.38 12.88; Ta50 2.85 8.07 12.89; Ta52 4.75 2.69 12.89; Ta53 6.66 5.38 12.89; Ta56 7.61 2.69 12.88; Ta61 0.95 5.38 12.89"}, "notes_on_the_results": {"doubts": ["The program warned of the electronic state or energy of the path's end (density in vacuum)."]}, "run_times": ["search for the lowest product with the learned potential PET-MAD and D3(BJ), 2 runs (69 atoms): 175 to 221 s each on 16 vCPUs (AMD EPYC).", "first guesses at the step's saddles with the learned potential PET-MAD and D3(BJ), 2 runs (69 atoms): 226 to 385 s each on 16 vCPUs (AMD EPYC, Intel Xeon).", "relaxations with a learned potential, and not DFT, 2 runs (64 to 69 atoms): 3 to 36 s each on one shared H100.", "checks of the proposed structures with the learned potential PET-MAD and D3(BJ), 2 runs (69 atoms): 16 to 23 s each on 8 vCPUs (AMD EPYC, Intel Xeon).", "r²SCAN+rVV10 relaxation in our DFT code, with the learned potential PET-MAD choosing the steps, 9 runs (64 to 69 atoms): 215 to 530 s each on 16 vCPUs (AMD EPYC, Intel Xeon, Intel Xeon Platinum 8375C).", "r²SCAN+rVV10 single point in our DFT code, with a search for lower electronic states, 11 runs (64 to 69 atoms): 1,048 to 2,870 s each on 16 vCPUs (AMD EPYC, Intel Xeon, Intel Xeon 6975P-C).", "r²SCAN+rVV10 relaxation of a molecule in our DFT code, with the learned potential PET-MAD choosing the steps, 2 runs (5 atoms): 15 to 21 s each on 8 vCPUs (AMD EPYC, Intel Xeon).", "r²SCAN+rVV10 single point of a molecule in our DFT code, with a search for lower electronic states, 2 runs (5 atoms): 16 to 31 s each on 8 vCPUs (AMD EPYC, Intel Xeon).", "search for the step's paths with the learned potential PET-MAD and D3(BJ) (69 atoms): 2,153 s on 16 vCPUs (AMD EPYC).", "searches for saddles and their ends with a learned potential, and not DFT (69 atoms): 252 s on one shared H100.", "r²SCAN+rVV10 search for saddles and their ends in our DFT code, with the learned potential PET-MAD choosing the steps (69 atoms): 6,113 s on 16 vCPUs (AMD EPYC).", "rev-vdW-DF2 single point of a molecule in our DFT code, with a search for lower electronic states (5 atoms): 21 s on 8 vCPUs (AMD EPYC 9755).", "RPBE single point of a molecule in our DFT code, with a search for lower electronic states (5 atoms): 12 s on 8 vCPUs (AMD EPYC 9755).", "rev-vdW-DF2 single point in our DFT code, with a search for lower electronic states, 2 runs (64 to 69 atoms): 1,191 to 1,196 s each on 16 vCPUs (Intel Xeon).", "RPBE single point in our DFT code, with a search for lower electronic states, 2 runs (64 to 69 atoms): 656 to 922 s each on 16 vCPUs (AMD EPYC, Intel Xeon).", "r²SCAN+rVV10 force constants by finite differences in our DFT code, 2 runs (64 to 69 atoms): 3,879 to 7,147 s each on 16 vCPUs (Intel Xeon).", "r²SCAN+rVV10 force constants by finite differences in our DFT code (5 atoms): 142 s on 8 vCPUs (AMD EPYC 9755)."]}